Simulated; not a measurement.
{"material": "amorphous SiO₂/largely crystalline HfO₂ with an oxide layer of 75% Ga and 25% Sc", "family": "dipole layers between amorphous silica and largely crystalline hafnia", "design": {"dopant": "Sc", "codopant": "Ga", "share": 75}, "added_cations_1e14_per_cm2": {"Ga": 5.44, "Sc": 1.81}, "method": "Learned potentials made this structure. NEP89 quenched the two films, and PET-MAD relaxed them, and then, with every mass set to 25 u, melted the middle of the stack at 5000 K, held it at 3200 K for 4.5 ps, cooled it to 1400 K in 9 ps and then to 100 K, and relaxed it. r²SCAN at 500 eV (PAW, Γ point, dipole correction) then relaxed it for up to 12 steps, towards 0.12 eV/Å. Atoms tagged 0 stayed where the potentials put them, and those tagged 2 moved as one body. The undoped stacks' and crystalline oxides' values were calculated beforehand in the DFT code, with the same PAW files. A threshold shift is the vacuum step of a blank, which is the same stack with a layer of HfO₂, less this stack's.", "check_against_measurements": "This method missed its check: for six elements, differences between mean shifts were 0.32 V off, where 0.25 was allowed and predicting no change gives 0.44. That supports a large change's direction, and not its size. The other quantities are unchecked. No measured shift was compared for Ga. Measured with Sc alone, in other stacks: −0.05 V for a whole film of its oxide, with fixed charge taken out (Adachi et al., ECS Transactions 11(4), 157, 2007).", "limits": "There is no silicon channel, gate metal or fixed charge, and the layer was put at the interface by hand. The potentials have no explicit long-range electrostatics. PET-MAD's energies favour large dipoles more than r²SCAN's do, so it probably exaggerates differences between layers. The slab's free faces can set its gap. The melt's height is fixed by an assumed volume for each oxide, which the added thickness mostly repeats.", "note": "This is one small glass. Its step scatters from glass to glass by 0.6 to 1.2 V, depending on the layer, so only the mean of many is a prediction. A state's shares are as the DFT code divides it among the atoms, and another division would give other shares.", "zero_of_the_shifts": "The blank only adds HfO₂ to HfO₂, which should shift nothing, yet its vacuum step lies 0.26 ± 0.05 V from that of the stack with no layer, for an unknown cause. So the zero of these shifts is unsure by about that much, and those from the blank were mostly more negative than the measured ones.", "threshold_shift_of_all_cells_V": {"mean": 0.043, "standard_error": 0.068, "cells": 127, "mean_from_the_stack_with_no_layer": 0.308}, "r2SCAN": {"vacuum_step_hafnia_less_silica_eV": -1.496, "slab_gap_eV": 4.131, "highest_filled_state_shares": {"O": 0.95, "Si": 0.0, "Hf": 0.05, "Ga": 0.0, "Sc": 0.0}, "lowest_empty_state_shares": {"O": 0.57, "Si": 0.01, "Hf": 0.14, "Ga": 0.22, "Sc": 0.05}, "threshold_shift_V": -0.199, "largest_force_left_eV_per_angstrom": 0.098, "dopants": {"Ga": {"effective_coordination_number": 4.18, "oxygen_bond_angstrom": 1.872, "share_of_its_oxygens_on_Si": 0.19, "share_of_its_oxygens_on_Hf": 0.76}, "Sc": {"effective_coordination_number": 4.49, "oxygen_bond_angstrom": 2.043, "share_of_its_oxygens_on_Si": 0.6, "share_of_its_oxygens_on_Hf": 0.6}}, "Si_O_Si_bridges": 41, "oxygens_on_one_Si": 14, "O_O_bonds": 0}, "structure_from_the_learned_potentials": {"cell_angstrom": [10.5, 10.5, 29.0], "elements": "O O O O O Si Si O O O O O O O Si O O Si O O O Si Si Si Si O O Si O O O Si O Si O O O O O O O Si O O O Si O Si O O Si Si O O Si O Si O O Si Si O O O Si O Si O O Si O Si O O O O Hf Hf O Hf Hf O O O O O O O O Hf O O Hf Hf O Hf O Hf Hf O O O Hf O Hf Hf O Hf O Hf O O O O Hf O Hf Hf O Hf O Hf O Hf O O O O O O O O O O O O O O O Hf Hf Hf O O Ga O O O Ga Ga Ga O O Sc O Ga Sc O O O O Ga O O", "tags": "00010000110000011110000101110100111110010010011010111110110100111001111021121221221111122221212221111121122211212212122211121112221211222121211211111111111111111111", "positions_angstrom": [[8.595, 2.858, 5.379], [7.49, 2.323, 7.69], [4.572, 2.184, 7.974], [3.626, 7.701, 13.217], [8.938, 7.068, 8.631], [7.246, 3.088, 6.281], [4.482, 1.883, 6.385], [7.182, 4.684, 6.563], [7.921, 2.933, 11.788], [4.499, 0.231, 9.732], [0.291, 10.341, 8.044], [3.583, 8.041, 5.928], [9.866, 8.601, 6.338], [5.073, 6.066, 6.492], [10.054, 2.414, 5.982], [9.82, 4.658, 11.811], [1.763, 3.812, 11.558], [4.811, 1.794, 9.542], [3.884, 2.573, 10.629], [5.875, 2.416, 5.701], [7.478, 7.368, 6.529], [3.532, 6.531, 6.532], [8.811, 2.454, 8.612], [4.398, 8.599, 12.094], [6.568, 6.095, 7.066], [8.838, 3.79, 9.488], [1.98, 10.283, 10.394], [4.313, 1.524, 16.191], [2.935, 6.519, 8.052], [3.532, 4.996, 10.012], [10.207, 0.818, 5.644], [3.209, 9.513, 6.515], [3.87, 4.66, 12.632], [0.722, 10.151, 11.419], [9.114, 0.907, 14.217], [0.458, 1.006, 12.282], [9.008, 1.158, 9.522], [2.65, 5.409, 5.718], [6.499, 6.269, 8.687], [6.332, 1.982, 10.048], [4.184, 0.282, 6.14], [2.167, 3.931, 6.259], [1.048, 5.683, 9.925], [8.343, 9.506, 8.156], [10.048, 2.59, 7.592], [7.684, 6.78, 9.675], [5.64, 2.293, 15.726], [9.527, 10.202, 9.054], [8.615, 3.323, 16.002], [0.786, 3.398, 5.556], [3.363, 3.956, 11.251], [0.134, 1.338, 13.908], [10.021, 9.577, 10.466], [3.813, 8.393, 10.589], [0.803, 5.108, 11.45], [2.064, 4.099, 7.893], [3.303, 9.663, 9.684], [1.122, 0.305, 14.731], [1.741, 9.798, 5.92], [8.501, 4.213, 11.001], [8.673, 8.107, 7.362], [3.147, 9.31, 8.118], [7.739, 5.645, 10.842], [5.968, 8.417, 12.287], [7.425, 8.972, 11.799], [3.262, 2.797, 5.854], [2.335, 5.307, 8.964], [7.486, 8.218, 10.363], [7.427, 0.105, 11.619], [6.897, 1.672, 11.555], [8.632, 8.379, 12.733], [0.245, 10.005, 6.454], [3.958, 2.678, 23.554], [7.622, 3.707, 18.72], [4.768, 7.934, 17.783], [1.516, 2.677, 23.614], [0.622, 8.901, 16.668], [2.666, 4.427, 23.189], [9.166, 7.926, 21.6], [10.256, 7.722, 13.673], [0.077, 6.176, 22.09], [9.206, 9.682, 23.55], [4.126, 5.742, 15.491], [2.474, 9.986, 19.488], [0.039, 6.175, 19.915], [3.912, 0.401, 15.055], [9.538, 8.821, 15.265], [9.206, 2.681, 23.553], [6.764, 2.679, 23.607], [2.665, 0.927, 23.188], [6.446, 0.929, 21.789], [8.124, 6.154, 19.511], [7.912, 4.428, 23.181], [3.842, 4.564, 19.499], [1.516, 9.675, 23.613], [0.079, 2.678, 22.084], [9.168, 0.935, 21.596], [0.768, 0.819, 19.297], [3.944, 1.028, 19.512], [2.439, 4.719, 18.004], [2.346, 2.09, 19.26], [0.322, 2.881, 14.327], [2.665, 7.926, 23.19], [4.934, 2.769, 19.928], [10.186, 4.352, 15.566], [5.327, 6.179, 22.08], [6.441, 4.429, 21.79], [7.912, 7.928, 23.182], [1.109, 6.2, 12.673], [8.017, 10.27, 15.363], [3.918, 0.929, 21.602], [7.017, 6.016, 16.926], [6.765, 6.179, 23.606], [3.958, 9.681, 23.56], [9.105, 7.962, 19.549], [3.917, 7.933, 21.603], [3.434, 8.187, 19.42], [7.915, 0.929, 23.18], [1.194, 0.928, 21.798], [0.081, 9.676, 22.083], [2.743, 6.333, 19.821], [9.396, 4.398, 19.386], [10.307, 2.635, 19.864], [5.328, 2.678, 22.081], [9.691, 7.745, 17.572], [5.027, 9.662, 19.809], [0.439, 0.176, 17.474], [1.192, 4.429, 21.803], [1.518, 6.176, 23.621], [3.961, 6.179, 23.557], [7.562, 9.056, 19.202], [6.766, 9.68, 23.608], [10.351, 4.904, 17.602], [1.841, 7.81, 17.9], [9.163, 4.435, 21.598], [3.914, 4.433, 21.6], [9.206, 6.178, 23.561], [10.366, 9.586, 19.986], [1.194, 7.923, 21.801], [6.217, 9.554, 17.944], [5.327, 9.68, 22.084], [2.92, 5.926, 13.816], [1.504, 8.034, 14.965], [6.443, 7.93, 21.791], [6.661, 5.333, 18.795], [3.94, 10.09, 12.603], [7.393, 0.624, 17.108], [1.006, 9.006, 12.555], [3.047, 4.338, 16.338], [1.285, 6.096, 18.495], [8.377, 7.155, 16.332], [6.508, 10.096, 14.263], [5.737, 1.908, 12.634], [2.465, 9.601, 14.031], [1.715, 4.989, 15.194], [5.202, 6.387, 16.812], [7.142, 2.675, 16.98], [9.42, 6.211, 14.979], [5.304, 5.969, 19.955], [7.164, 8.587, 16.416], [5.037, 4.729, 17.806], [5.159, 0.592, 13.664], [4.669, 0.664, 17.59], [3.111, 2.553, 16.383]]}, "structure_after_r2SCAN": {"cell_angstrom": [10.5, 10.5, 29.0], "elements": "O O O O O Si Si O O O O O O O Si O O Si O O O Si Si Si Si O O Si O O O Si O Si O O O O O O O Si O O O Si O Si O O Si Si O O Si O Si O O Si Si O O O Si O Si O O Si O Si O O O O Hf Hf O Hf Hf O O O O O O O O Hf O O Hf Hf O Hf O Hf Hf O O O Hf O Hf Hf O Hf O Hf O O O O Hf O Hf Hf O Hf O Hf O Hf O O O O O O O O O O O O O O O Hf Hf Hf O O Ga O O O Ga Ga Ga O O Sc O Ga Sc O O O O Ga O O", "tags": "00010000110000011110000101110100111110010010011010111110110100111001111021121221221111122221212221111121122211212212122211121112221211222121211211111111111111111111", "positions_angstrom": [[8.595, 2.858, 5.379], [7.49, 2.323, 7.69], [4.572, 2.184, 7.974], [3.717, 7.484, 13.094], [8.938, 7.068, 8.631], [7.246, 3.088, 6.281], [4.482, 1.883, 6.385], [7.182, 4.684, 6.563], [7.928, 2.885, 11.795], [4.57, 0.172, 9.708], [0.291, 10.341, 8.044], [3.583, 8.041, 5.928], [9.866, 8.601, 6.338], [5.073, 6.066, 6.492], [10.054, 2.414, 5.982], [9.807, 4.659, 11.797], [1.714, 3.664, 11.424], [4.846, 1.74, 9.524], [3.907, 2.497, 10.61], [5.875, 2.416, 5.701], [7.478, 7.368, 6.529], [3.532, 6.531, 6.532], [8.811, 2.454, 8.612], [4.513, 8.413, 12.021], [6.568, 6.095, 7.066], [8.835, 3.783, 9.494], [2.069, 10.127, 10.417], [4.485, 1.005, 16.16], [2.935, 6.519, 8.052], [3.516, 4.941, 10.016], [10.207, 0.818, 5.644], [3.209, 9.513, 6.515], [3.776, 4.514, 12.636], [0.77, 9.984, 11.365], [9.325, 0.638, 14.248], [0.443, 0.861, 12.146], [9.019, 1.156, 9.528], [2.65, 5.409, 5.718], [6.499, 6.269, 8.687], [6.362, 1.937, 10.056], [4.184, 0.282, 6.14], [2.167, 3.931, 6.259], [1.05, 5.675, 9.932], [8.343, 9.506, 8.156], [10.048, 2.59, 7.592], [7.694, 6.758, 9.675], [5.805, 1.739, 15.604], [9.527, 10.202, 9.054], [8.674, 3.034, 15.922], [0.786, 3.398, 5.556], [3.327, 3.856, 11.217], [0.279, 1.151, 13.775], [10.052, 9.486, 10.406], [3.955, 8.279, 10.501], [0.818, 5.002, 11.418], [2.064, 4.099, 7.893], [3.396, 9.58, 9.676], [1.423, 0.238, 14.479], [1.741, 9.798, 5.92], [8.481, 4.182, 11.008], [8.673, 8.107, 7.362], [3.147, 9.31, 8.118], [7.711, 5.607, 10.836], [6.068, 8.2, 12.264], [7.488, 8.893, 11.838], [3.262, 2.797, 5.854], [2.335, 5.307, 8.964], [7.565, 8.193, 10.373], [7.485, 0.024, 11.597], [6.928, 1.591, 11.556], [8.715, 8.267, 12.749], [0.245, 10.005, 6.454], [4.318, 2.072, 23.488], [7.946, 3.141, 18.671], [5.046, 7.374, 17.73], [1.877, 2.071, 23.549], [0.903, 8.292, 16.668], [3.026, 3.82, 23.123], [9.526, 7.32, 21.534], [10.349, 7.504, 13.575], [0.438, 5.57, 22.024], [9.567, 9.075, 23.484], [4.273, 5.293, 15.47], [2.797, 9.385, 19.477], [0.377, 5.577, 19.856], [4.129, -0.159, 15.072], [9.851, 8.532, 15.236], [9.566, 2.075, 23.487], [7.125, 2.072, 23.542], [3.025, 0.32, 23.122], [6.806, 0.323, 21.723], [8.458, 5.565, 19.502], [8.272, 3.822, 23.116], [4.194, 3.942, 19.415], [1.876, 9.069, 23.547], [0.439, 2.072, 22.018], [9.529, 0.328, 21.531], [1.104, 0.226, 19.242], [4.256, 0.438, 19.477], [2.788, 4.142, 17.926], [2.676, 1.51, 19.2], [0.39, 2.71, 14.162], [3.025, 7.319, 23.124], [5.281, 2.162, 19.858], [10.27, 4.042, 15.492], [5.687, 5.573, 22.014], [6.802, 3.823, 21.725], [8.273, 7.321, 23.116], [1.199, 6.01, 12.685], [8.246, 9.887, 15.26], [4.278, 0.323, 21.537], [7.261, 5.59, 16.946], [7.126, 5.573, 23.54], [4.319, 9.075, 23.494], [9.406, 7.372, 19.488], [4.277, 7.326, 21.537], [3.756, 7.587, 19.384], [8.275, 0.323, 23.114], [1.554, 0.321, 21.733], [0.441, 9.07, 22.018], [3.095, 5.721, 19.764], [9.715, 3.796, 19.336], [10.653, 2.041, 19.8], [5.688, 2.072, 22.015], [9.918, 7.189, 17.479], [5.365, 9.085, 19.728], [0.886, -0.408, 17.398], [1.552, 3.823, 21.737], [1.878, 5.57, 23.555], [4.321, 5.573, 23.491], [7.869, 8.437, 19.025], [7.126, 9.073, 23.542], [10.634, 4.338, 17.547], [2.124, 7.2, 17.87], [9.523, 3.828, 21.532], [4.274, 3.826, 21.534], [9.567, 5.572, 23.496], [10.687, 8.978, 19.9], [1.554, 7.316, 21.735], [6.49, 9.031, 17.847], [5.687, 9.073, 22.019], [2.967, 5.801, 13.901], [1.755, 7.658, 14.873], [6.803, 7.323, 21.725], [7.006, 4.785, 18.738], [4.097, 9.906, 12.555], [7.62, 0.167, 17.03], [1.037, 8.825, 12.502], [3.154, 3.829, 16.176], [1.624, 5.477, 18.461], [8.542, 6.731, 16.266], [6.759, 9.831, 14.103], [5.78, 1.742, 12.659], [2.63, 9.364, 13.946], [1.815, 4.68, 15.217], [5.425, 5.788, 16.784], [7.274, 2.246, 16.909], [9.552, 5.908, 14.886], [5.64, 5.368, 19.884], [7.37, 8.15, 16.224], [5.425, 4.081, 17.725], [5.356, 0.353, 13.686], [4.909, 0.158, 17.536], [3.288, 2.049, 16.273]]}, "run_times": ["melt and quench of 2 cells with the learned potential PET-MAD, 64 runs (164 atoms): 2,055 to 5,384 s each on 4 vCPUs (AMD EPYC, Intel Xeon).", "r²SCAN relaxation, 128 runs (164 atoms): 103 to 858 s each on 16 vCPUs (AMD EPYC, Intel Xeon).", "HSE06 single point, 4 runs (164 atoms): 388 to 704 s each on 16 vCPUs (AMD EPYC, Intel Xeon)."]}